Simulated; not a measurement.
{"formula": "Ag2HgSnTeSe3", "space_group": "Cm", "property": "Seebeck coefficient against doping and temperature", "of": {"carriers": "holes"}, "method": {"name": "Boltzmann equation at a constant relaxation time, on HSE06's bands with spin–orbit coupling, as our own script fitted them to its levels and r²SCAN's", "program": "The DFT code and BoltzTraP2 26.3.1", "known_error": "In our tests on five undoped semimetals at 300 K, it had the wrong sign in two, and missed the measured coefficients by 8 to 79 μV/K, while it gave another, Fe₂VAl, a false gap of about 1 eV. In later tests with the DFT code on ScAs and WSi₂, whose bands overlap by over 1 eV, it had the right signs, and missed their small coefficients by up to 7 μV/K. In our tests on 16 doped crystals with gaps under 1 eV in r²SCAN, it missed 66 measured coefficients by 20 μV/K in the median, and nine in ten by under 70."}, "notes": ["BoltzTraP2 interpolated the bands from 331 k-points that symmetry leaves distinct, and misses further points near the edges by about 3 meV.", "The undoped values hang on the gap, and the coefficient above all on the assumption that electrons and holes have the same relaxation time. At 300 K they hold only for a perfect crystal, since a real one's defects can outnumber so few carriers.", "Each mass is that of one parabolic band with as many holes and the same conductivity or Seebeck coefficient. Those are of the holes alone, and count the undoped crystal's own among them.", "The values without an axis are for grains of all orientations side by side. In so low a symmetry the axes are the conductivity's principal ones, which are found anew at each doping and temperature.", "While one sign of carrier conducts, the coefficient depends on how the relaxation time changes with energy, and not on its length. The second set of values has scattering in proportion to the density of states, which in doped crystals missed measurements by more, nearly always falling short, and sometimes had the wrong sign.", "Doping only moves the Fermi level in the static crystal's bands, which is crude at 10²¹ per cm³. Phonon drag and polarons are left out, and whether the crystal can be so doped or so heated isn't calculated.", "The remaining notes are on the crystal's structure and ground state.", "r²SCAN+rVV10 puts Cu's and Ag's filled d levels too high, so such a compound's gap is typically 0.6 to 1.1 eV too narrow, and can close."], "caution": "Some of these results are doubtful; see the notes after them.", "structure": {"cell": {"a": 8.707, "b": 8.533, "c": 7.527, "beta": 124.39}, "sites": [["Ag", "4b", 0, 0.227, 0], ["Hg", "2a", 0.4573, 0, 0.4825], ["Sn", "2a", 0.9608, 0, 0.482], ["Te", "2a", 0.3457, 0, 0.7621], ["Se", "2a", 0.8391, 0, 0.7203], ["Se", "4b", 0.3599, 0.2592, 0.2341]], "relaxed_in": "r²SCAN+rVV10", "starting_structure": "a calculated one from the Open Quantum Materials Database"}, "values": {"net_doping_per_cm3": [1e+18, 1e+19, 1e+20, 1e+21], "seebeck_coefficient_microvolt_per_K": {"300 K": [376, 212, 105, 47], "600 K": [30, 328, 184, 86], "900 K": [-87, 177, 246, 118]}, "seebeck_coefficient_with_scattering_by_density_of_states_microvolt_per_K": {"300 K": [210, 68, 38, -6], "600 K": [-231, -31, 65, 10], "900 K": [-136, -185, 4, 28]}, "seebeck_coefficient_by_axis_microvolt_per_K": {"best conducting": {"300 K": [383, 212, 102, 49], "600 K": [135, 333, 182, 87], "900 K": [-5, 255, 245, 114]}, "second": {"300 K": [380, 227, 116, 35], "600 K": [-23, 334, 189, 73], "900 K": [-127, 128, 242, 107]}, "third": {"300 K": [328, 184, 93, 59], "600 K": [-174, 274, 187, 116], "900 K": [-183, -28, 262, 162]}}, "conductivity_over_relaxation_time_1e18_per_ohm_m_s": {"300 K": [0.091, 0.77, 5.4, 33], "600 K": [0.18, 0.58, 4.8, 32], "900 K": [0.8, 0.74, 4.2, 31]}, "conductivity_over_relaxation_time_by_axis_1e18_per_ohm_m_s": {"best conducting": {"300 K": [0.18, 1.6, 11, 65], "600 K": [0.28, 1.2, 9.7, 65], "900 K": [1.1, 1.3, 8.4, 61]}, "second": {"300 K": [0.057, 0.48, 3.9, 24], "600 K": [0.14, 0.41, 3.6, 23], "900 K": [0.73, 0.59, 3.1, 21]}, "third": {"300 K": [0.032, 0.23, 1.3, 9.3], "600 K": [0.11, 0.16, 1.2, 9.7], "900 K": [0.6, 0.35, 1.1, 10]}}, "undoped_seebeck_coefficient_microvolt_per_K": {"300 K": -269, "600 K": -149, "900 K": -110}, "undoped_seebeck_coefficient_with_scattering_by_density_of_states_microvolt_per_K": {"300 K": -398, "600 K": -189, "900 K": -126}, "undoped_seebeck_coefficient_by_axis_microvolt_per_K": {"best conducting": {"300 K": -184, "600 K": -80, "900 K": -40}, "second": {"300 K": -339, "600 K": -182, "900 K": -145}, "third": {"300 K": -350, "600 K": -234, "900 K": -187}}, "undoped_conductivity_over_relaxation_time_1e18_per_ohm_m_s": {"300 K": 0.0088, "600 K": 0.23, "900 K": 0.87}, "undoped_conductivity_over_relaxation_time_by_axis_1e18_per_ohm_m_s": {"best conducting": {"300 K": 0.012, "600 K": 0.32, "900 K": 1.1}, "second": {"300 K": 0.0071, "600 K": 0.2, "900 K": 0.8}, "third": {"300 K": 0.0067, "600 K": 0.18, "900 K": 0.68}}, "undoped_carriers_of_each_sign_per_cm3": {"300 K": 1.5e+16, "600 K": 5.9e+17, "900 K": 3e+18}, "fermi_level_below_the_valence_band_top_eV": {"300 K": [-0.04, 0.03, 0.13, 0.34], "600 K": [-0.16, -0.05, 0.09, 0.33], "900 K": [-0.24, -0.15, 0.04, 0.3]}, "conductivity_mass_in_electron_masses": {"300 K": [0.31, 0.37, 0.53, 0.86], "600 K": [0.49, 0.5, 0.58, 0.87], "900 K": [0.62, 0.63, 0.68, 0.92]}, "seebeck_mass_in_electron_masses": {"300 K": [0.41, 0.5, 0.82, 1.6], "600 K": [0.72, 0.74, 0.9, 1.5], "900 K": [0.96, 0.97, 1.1, 1.5]}, "highest_power_factor_over_relaxation_time_1e10_W_per_m_K2_s": {"300 K": 7.2, "600 K": 24, "900 K": 43}, "doping_at_that_power_factor_per_cm3": {"300 K": 1e+21, "600 K": 1e+21, "900 K": 1e+21}, "seebeck_coefficient_at_that_power_factor_microvolt_per_K": {"300 K": 47, "600 K": 86, "900 K": 118}, "with_a_coefficient_of_at_least_100_microvolt_per_K": {"highest_power_factor_over_relaxation_time_1e10_W_per_m_K2_s": {"300 K": 6.0, "600 K": 21}, "doping_at_that_power_factor_per_cm3": {"300 K": 1e+20, "600 K": 6e+20}, "seebeck_coefficient_at_that_power_factor_microvolt_per_K": {"300 K": 100, "600 K": 101}}, "gap_of_these_bands_eV": 0.23}, "ground_state": {"method": "r²SCAN+rVV10", "program": "dft", "energy_above_hull_meV_per_atom": 33, "magnetic_order": "none"}, "notes_on_the_results": {"notes": ["The bands are r²SCAN's, corrected by a fit to HSE06's own levels at 62 k-points. Near the edges the fit misses a point that is left out of it by about 19 meV, on average.", "The bands have a gap of 0.23 eV, against next to no gap or overlap in r²SCAN with spin–orbit coupling. HSE06 was made self-consistent on a thin k-mesh, which can widen a narrow gap by about 0.05 eV.", "Within 0.3 eV of their top, the valence bands have maxima at a point near k = (0.03, 0, −0.03) (2 valleys, with one spin), at a point near k = (0.06, 0, −0.03) (2 valleys, with one spin, 0.04 eV lower) and at Γ (one valley, 0.17 eV lower). Here k is in the reciprocal axes of the conventional cell. Near the valence band's top the fit misses one of HSE06's own levels by 54 meV, so a valley there may be only the fit's, and the holes' masses and coefficients may be well off. Near the conduction band's bottom the fit misses one of HSE06's own levels by 25 meV. Valleys with a barrier of under 15 meV between them count as one. Where the coupling parts the spins, a valley that is named for a point may lie beside it.", "If the real crystal has a gap, even HSE06 may leave it too narrow or closed, since the structure was relaxed without one, which can move the bonds that set it.", "The undoped crystal's own electrons and holes change the coefficient by 10 μV/K or more up to 10¹⁹ per cm³ at 600 K and up to 10¹⁹ at 900 K, and the second set's often at heavier doping and lower temperature too. Those values, of which some even have their sign reversed, hang on the gap, and on giving electrons and holes the same relaxation time.", "The highest power factor is sought among the dopings of 10¹⁷ to 10²¹ per cm³ that give the coefficient the carriers' own sign, and leave the Fermi level within 0.5 eV of the gap. At 300, 600 and 900 K it is still rising at one of those limits. At 300 and 600 K its coefficient is under 100 μV/K in size, so the carriers' own conduction of heat would leave a poor thermoelectric."]}, "run_times": {"this_property": ["r²SCAN single point, 2 runs (8 atoms): 8 s (45 k-points) and 22 s (180 k-points) on 4 vCPUs (AMD EPYC).", "r²SCAN single point (8 atoms, 384 k-points): 22 s on 16 vCPUs (AMD EPYC).", "r²SCAN single point with band energies (8 atoms, 200 k-points, bands at 304 k-points): 27 s on 16 vCPUs (AMD EPYC).", "r²SCAN single point with band energies (8 atoms, 200 k-points, bands at 16 k-points): 29 s on 4 vCPUs (AMD EPYC).", "r²SCAN+SOC single point with band energies, 9 runs (8 atoms, 245 k-points): from 44 s (bands at 19 k-points) to 2.2 min (bands at 84 k-points) on 16 vCPUs (AMD EPYC), summing to 10 min.", "Gaussian-process model of a hybrid's correction to the bands, 5 runs: 2 s each on 4 vCPUs (AMD EPYC), summing to 10 s.", "HSE06+SOC single point with band energies, 4 runs (8 atoms, 16 k-points, light settings): from 3.7 min (bands at 12 k-points) to 4.6 min (bands at 18 k-points) on 16 vCPUs (AMD EPYC), summing to 17 min.", "BoltzTraP2, band interpolation and Boltzmann transport (8 atoms, 8 bands, 331 irreducible k-points): 16 s on 4 vCPUs (AMD EPYC).", "BoltzTraP2, band interpolation and search for valleys (8 atoms, 8 bands, 331 irreducible k-points): 13 s on 4 vCPUs (AMD EPYC).", "Together these used 7.5 vCPU-hours."]}}